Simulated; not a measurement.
{"formula": "SrNi2Si", "space_group": "Pmmn", "property": "optical response and colour of a metal", "method": {"name": "r²SCAN", "program": "dft", "known_error": "In our tests on 21 metals, its reflectance near 633 nm missed the measured one by 4 percentage points in the median, but by 19 to 28 in copper, TiN and AuAl₂, and in an earlier test by 38 in VN."}, "notes": ["The spectrum is that of independent particles, without local fields or spin–orbit coupling. The free electrons' damping isn't calculated, but taken as 0.1 eV. The transitions between bands are smeared by 0.1 eV, and their lifetimes, which would smooth peaks and dips, are left out.", "A reflectance is a flat surface's at normal incidence, and the colour is that of its mirror reflection in daylight. They and ε are means over polarisations. The film is free-standing and has that mean ε, and the sunlight is AM1.5G. The sphere is far smaller than the wavelength, and a value for a range is a mean over photon energy.", "The lowest plasmon is taken as the first energy at which ε₁ rises through zero with an ε₂ under 2, or under 5 if that zero is sharp. The strongest peak of energy loss can lie far higher. Over 8 eV ε₁ often grazes zero, so the plasmon can be many eV wide, and another zero could have counted. Its energy hasn't been tested against measurement."], "structure": {"origin_choice": 2, "cell": {"a": 3.991, "b": 6.469, "c": 5.682}, "sites": [["Sr", "2a", 0.25, 0.25, 0.1187], ["Ni", "4e", 0.25, 0.064, 0.6016], ["Si", "2b", 0.25, 0.75, 0.4028]], "relaxed_in": "r²SCAN", "starting_structure": "a calculated one from the Open Quantum Materials Database"}, "values": {"unscreened_plasma_energy_of_free_electrons_eV": 4.05, "least_unscreened_plasma_energy_over_polarisations_eV": 1.08, "polarisation_of_plasmon_and_onset": "along b", "lowest_plasmon_eV": 13.28, "interband_onset_eV": null, "reflectance_percent": {"450 nm": 46, "550 nm": 54, "633 nm": 58, "650 nm": 59}, "permittivity_at_633_nm": {"ε1": -1.8, "ε2": 16}, "interband_ε2": {"0.5 eV": 7.1, "0.75 eV": 12, "1 eV": 23, "1.25 eV": 29, "1.5 eV": 18, "2 eV": 15, "3 eV": 8.6, "5 eV": 4.8}, "plasmonic_quality_−ε1/ε2_at_633_nm": 0.11, "colour_CIELAB": {"L*": 78, "a*": 1, "b*": 7, "C*": 7}, "sunlight_absorbed_by_an_opaque_piece_percent": 44, "daylight_through_a_10_nm_film_percent": 32, "width_of_hyperbolic_range_eV": 0.32, "absorption_of_a_small_sphere_in_water_um2_per_um3": {"400 to 700 nm": 23, "700 to 1350 nm": 4.2}, "mean_interband_ε2_from_800_to_2500_nm": 19}, "ground_state": {"method": "r²SCAN", "program": "dft", "energy_above_hull_meV_per_atom": 0, "magnetic_order": "none"}, "notes_on_the_results": {"notes": ["The free electrons' plasma energy is 4.05 eV (4.9 along a, 4.9 along b and 1.1 along c). The plasmon is given for light polarised along b, where the crystal conducts best. That polarisation's ε₁ first rises through zero at 0.84 eV, but with an ε₂ of 31 that is too damped to count as a plasmon. The lowest zero that is sharp, or has little loss, is the plasmon at 13.28 eV.", "Up to 8 eV, the mean ε₂ of the transitions between bands has a local peak of 29 at 1.2 eV. For light polarised along b, the ε₂ of the transitions between bands is already over 1 at 0.3 eV, the lowest energy that is looked at, so no onset is given. A clear window, in which it stays under 1 just above the plasmon, is looked for only where the plasmon lies under 5 eV.", "At 633 nm, by axis, ε is −6.9 + 14i along a, −7.6 + 11i along b and 9.1 + 23i along c. Depending on the polarisation, it reflects 60% along a, 62% along b and 52% along c, a contrast of 10 points.", "The absorption of a small sphere of it in water has no strong, clear peak between 0.5 and 5 eV, but rises to 61 μm² per μm³ by 5 eV. The sphere's plasmon needs ε₁ near −3.5 and a small ε₂.", "From 0.37 eV to 0.69 eV the crystal is hyperbolic: ε₁ is negative for one polarisation and positive for another, and in both larger in size than ε₂. The loss matters least at 0.53 eV, where ε is −54 + 21i along a, −59 + 28i along b and 13 + 5.2i along c. Its lower end is set by the positive ε₁, where ε is 7.3 + 7.3i along c. Its upper end is set by the negative ε₁, where ε is −17 + 18i along a."]}, "run_times": {"this_property": ["r²SCAN single point with independent-particle optics (8 atoms, 400 k-points, 74 empty bands): 27 min on 4 vCPUs (AMD EPYC)."]}}